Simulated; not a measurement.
{"formula": "LaIr2Ge2", "space_group": "P4/nmm", "property": "phonon spectrum", "method": {"name": "harmonic phonons by finite displacements in r²SCAN", "program": "The DFT code for the forces and phonopy 4.13 for the interpolation, with our own scripts for the force constants and sums", "known_error": "In our tests on crystals that r²SCAN makes metals without moments, the entropy at 298 K was typically 2% from the measured one and at worst 13% too low (13 crystals), the highest optical frequency at Γ, without any longitudinal shift, typically 4% and at worst 14% (14), and the zone's boundary wasn't tested."}, "notes": ["The force constants are from frozen waves at 7 distinct wavevectors, on a superlattice that is at least 12 Å across.", "The electrons are smeared by 0.15 eV, which weakens any anomaly that comes from the Fermi surface.", "The sums over the modes are given whether or not the crystal survives to each temperature, and leave out anharmonicity, thermal expansion and the electrons' part.", "The k-points can move a metal's low modes far: in our tests a denser mesh raised one by half in one metal, and made a large imaginary one real in another.", "An instability that the Fermi surface causes between the calculated wavevectors could be missed, as could a weak one to a uniform strain.", "The Debye temperature is that of a Debye spectrum with the same mean frequency, and can lie far from the usual one, which rests on the sound waves.", "The dispersion's lines are in the reciprocal axes of the conventional cell, and run from Γ up to the wave that doubles the primitive cell. A point with * is interpolated, which is least sure for the lowest branches, and can make a real mode imaginary.", "The values leave out spin–orbit coupling."], "structure": {"origin_choice": 2, "cell": {"a": 4.293, "c": 10.15}, "sites": [["La", "2c", 0.25, 0.25, 0.2562], ["Ir", "2a", 0.75, 0.25, 0], ["Ir", "2c", 0.25, 0.25, 0.6266], ["Ge", "2b", 0.75, 0.25, 0.5], ["Ge", "2c", 0.25, 0.25, 0.8706]], "relaxed_in": "r²SCAN", "starting_structure": "a calculated one from the Materials Project"}, "values": {"has_imaginary_modes": false, "highest_frequency_cm-1": 262, "optical_frequencies_at_gamma_cm-1": [61, 61, 82, 82, 87, 87, 103, 103, 111, 114, 114, 115, 118, 125, 134, 176, 192, 196, 196, 210, 210, 219, 219, 232, 232, 234, 262], "frequencies_at_zone_boundary_cm-1": {"Z": [37, 37, 38, 38, 68, 73, 84, 84, 96, 96, 100, 100, 112, 112, 114, 117, 118, 149, 176, 196, 196, 197, 209, 209, 219, 219, 232, 232, 232, 262], "X": [61, 61, 66, 66, 89, 89, 94, 94, 99, 99, 105, 105, 110, 110, 124, 124, 142, 142, 196, 196, 201, 201, 211, 211, 212, 212, 216, 216, 235, 235], "R": [64, 64, 69, 69, 86, 86, 95, 95, 99, 99, 104, 104, 111, 111, 124, 124, 136, 136, 196, 196, 202, 202, 211, 211, 211, 211, 216, 216, 236, 236], "M": [71, 71, 71, 71, 90, 90, 104, 104, 105, 105, 112, 112, 114, 114, 126, 126, 136, 136, 165, 165, 200, 200, 207, 207, 213, 213, 232, 232, 238, 238], "A": [71, 71, 78, 78, 86, 86, 100, 100, 100, 100, 111, 111, 114, 114, 132, 132, 136, 136, 166, 166, 202, 202, 204, 204, 214, 214, 232, 232, 238, 238]}, "dispersion_cm-1": {"(ζ, 0, 0)": {"ζ = 0": [0, 0, 0, 61, 61, 82, 82, 87, 87, 103, 103, 111, 114, 114, 115, 118, 125, 134, 176, 192, 196, 196, 210, 210, 219, 219, 232, 232, 234, 262], "ζ = 1/4*": [34, 43, 61, 68, 73, 78, 82, 93, 101, 102, 105, 107, 109, 112, 114, 116, 130, 134, 179, 199, 201, 201, 208, 210, 211, 216, 225, 229, 235, 249], "ζ = 1/2": [61, 61, 66, 66, 89, 89, 94, 94, 99, 99, 105, 105, 110, 110, 124, 124, 142, 142, 196, 196, 201, 201, 211, 211, 212, 212, 216, 216, 235, 235]}, "(ζ, ζ, 0)": {"ζ = 0": [0, 0, 0, 61, 61, 82, 82, 87, 87, 103, 103, 111, 114, 114, 115, 118, 125, 134, 176, 192, 196, 196, 210, 210, 219, 219, 232, 232, 234, 262], "ζ = 1/4*": [46, 55, 57, 77, 80, 89, 90, 94, 97, 103, 103, 104, 109, 110, 117, 119, 130, 133, 170, 201, 205, 206, 207, 208, 208, 213, 216, 234, 237, 242], "ζ = 1/2": [71, 71, 71, 71, 90, 90, 104, 104, 105, 105, 112, 112, 114, 114, 126, 126, 136, 136, 165, 165, 200, 200, 207, 207, 213, 213, 232, 232, 238, 238]}, "(0, 0, ζ)": {"ζ = 0": [0, 0, 0, 61, 61, 82, 82, 87, 87, 103, 103, 111, 114, 114, 115, 118, 125, 134, 176, 192, 196, 196, 210, 210, 219, 219, 232, 232, 234, 262], "ζ = 1/4*": [19, 19, 36, 53, 53, 84, 84, 91, 91, 100, 102, 102, 113, 113, 114, 117, 119, 144, 176, 194, 196, 196, 210, 210, 219, 219, 232, 232, 233, 262], "ζ = 1/2": [37, 37, 38, 38, 68, 73, 84, 84, 96, 96, 100, 100, 112, 112, 114, 117, 118, 149, 176, 196, 196, 197, 209, 209, 219, 219, 232, 232, 232, 262]}}, "density_of_states": {"bin_width_cm-1": 20, "percent_of_modes": [0, 1, 5, 9, 13, 23, 8, 1, 3, 5, 21, 10, 1, 0]}, "mean_frequency_cm-1": 142, "mean_frequency_by_element_cm-1": {"La": 104, "Ir": 114, "Ge": 190}, "debye_temperature_of_the_mean_frequency_K": 273, "widest_gap_cm-1": 16, "branch_groups": [{"branches": 18, "range_cm-1": [0, 149], "kinetic_energy_percent": {"Ir": 57, "La": 32, "Ge": 11}}, {"branches": 12, "range_cm-1": [165, 262], "kinetic_energy_percent": {"Ge": 83, "Ir": 15}}], "zero_point_energy_meV_per_atom": 26.5, "vibrational_free_energy_meV_per_atom": {"50 K": 26, "100 K": 21, "200 K": -2, "298 K": -35, "600 K": -182, "1000 K": -436}, "vibrational_entropy_J_per_K_mol_atoms": {"50 K": 4.7, "100 K": 14.0, "200 K": 28.2, "298 K": 37.5, "600 K": 54.5, "1000 K": 67.2}, "isochoric_heat_capacity_J_per_K_mol_atoms": {"50 K": 9.2, "100 K": 17.6, "200 K": 22.6, "298 K": 23.8, "600 K": 24.7, "1000 K": 24.8}, "isochoric_specific_heat_at_298_K_J_per_g_K": 0.178, "mean_on_site_force_constant_N_per_m": {"La": 95, "Ir": 174, "Ge": 167}, "rms_displacement_along_one_axis_at_298_K_Å": {"La": 0.081, "Ir": 0.074, "Ge": 0.076}, "rms_displacement_along_one_axis_at_0_K_Å": {"La": 0.036, "Ir": 0.031, "Ge": 0.038}, "rms_displacement_by_axis_at_298_K_Å": {"La": {"c": 0.078, "perpendicular to c": 0.082}, "Ir": {"c": 0.071, "perpendicular to c": 0.075}, "Ge": {"c": 0.077, "perpendicular to c": 0.076}}}, "ground_state": {"method": "r²SCAN", "program": "dft", "energy_above_hull_meV_per_atom": 0, "magnetic_order": "none"}, "notes_on_the_results": {"notes": ["The zone's boundary is listed only where a wave doubles the cell. The softest mode there has 60% of its kinetic energy on Ir, 22% on Ge and 18% on La, and moves the atoms mostly perpendicular to c."]}, "run_times": {"this_property": ["r²SCAN single point (10 atoms, 512 k-points): 36 s on 4 vCPUs (Intel Xeon).", "r²SCAN single point, 40 runs: from 41 s (10 atoms, 512 k-points) to 5.5 min (40 atoms, 128 k-points) on 16 vCPUs, summing to 77 min.", "phonopy, phonon spectrum and thermal properties from given force constants (10 atoms): 1 s on 4 vCPUs (Intel Xeon).", "phonopy, phonon density of states from given force constants (10 atoms): 1 s on 4 vCPUs (Intel Xeon).", "phonopy, phonon dispersion from given force constants (10 atoms): 1 s on 4 vCPUs (Intel Xeon).", "Together these used 21 vCPU-hours."]}}